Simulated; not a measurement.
{"formula": "FeSO4", "space_group": "Cmcm", "property": "relaxed structure and formation energy", "method": {"name": "r²SCAN+U (U = 2.5 eV on Fe)", "program": "dft", "known_error": "On oxides and halides with a U in our tests, it missed measured formation enthalpies by 0.03 eV per atom and volumes by 1% on average. Its competing phases and elements may have used one too. Put on one zero, their energies agreed within 0.13 meV per atom in nine of ten, but about one magnetic run in fifty ended in another state."}, "notes": ["A learned potential took the relaxation's first steps, and DFT finished it. No distortion of lower symmetry was looked for, except any that an order of spins or orbitals brings, so the crystal may be unstable against one.", "The hull is built from a list of measured and predicted phases of these elements, in the same method. Most of those were relaxed by a learned potential and then loosely by DFT, which in a few left the potential's cell as it was.", "The energies of the metals with a U, and of O₂, F₂ and Cl₂, each have a shift that is fitted to measured formation enthalpies.", "A label such as O1 counts that element's sites, in the structure's order.", "The formation energy is relative to Fe's fitted energy, orthorhombic S₈ and O₂'s fitted energy.", "Its gap is called direct or indirect in the zone of the magnetic cell, which is twice as large as the crystal's primitive cell and folds its bands.", "In our tests on oxides, the gap in r²SCAN with a U missed measured ones by 0.5 eV on average, and was about as often too wide as too narrow.", "r²SCAN+U can choose the wrong magnetic order, or give one to a crystal that really has none."], "caution": "Some of these results are doubtful; see the notes after them.", "structure": {"cell": {"a": 5.274, "b": 8.015, "c": 6.606}, "sites": [["Fe", "4a", 0, 0, 0], ["S", "4c", 0, 0.349, 0.25], ["O", "8f", 0, 0.2483, 0.0651], ["O", "8g", 0.2312, 0.4571, 0.25]], "relaxed_in": "r²SCAN+U (U = 2.5 eV on Fe)", "before_relaxation": {"source": "a calculated one from the Materials Project", "space_group": "Cmcm", "cell": {"a": 5.273, "b": 7.951, "c": 6.522}, "sites": [["Fe", "4a", 0, 0, 0], ["S", "4c", 0, 0.3496, 0.25], ["O", "8f", 0, 0.248, 0.0636], ["O", "8g", 0.231, 0.4581, 0.25]]}}, "values": {"formation_energy_eV_per_atom": -1.642, "energy_above_hull_meV_per_atom": 0, "band_gap_eV": 3.27, "gap_is_direct": false, "least_direct_gap_eV": 3.29, "density_g_per_cm3": 3.61, "volume_Å3_per_atom": 11.63, "magnetic_order": "antiferromagnetic", "kind_of_order_is_decided_in_this_method": true, "net_moment_μB_per_formula_unit": 0.0, "dimensions_of_bonding": 3, "is_polar": false, "nearest_neighbours_Å": {"S–O": 1.46, "Fe–O": 2.04}, "neighbours": {"Fe": "6 O (2 at 2.04 and 4 at 2.20 Å) [FeO₆ octahedron, angles 80 to 100°]", "S": "4 O (2 at 1.46 and 2 at 1.50 Å)", "O1": "1 S at 1.46 Å and 1 Fe at 2.04 Å (S–O–Fe 136°)", "O2": "1 S at 1.50 Å and 2 Fe at 2.20 Å"}, "shortest_distances_of_other_pairs_Å": {"Fe–Fe": 3.3}, "lowest_mixture_of_other_formulas": [{"formula": "Fe2(SO4)3", "space_group": "R-3", "share_of_atoms": 0.787, "formation_energy_eV_per_atom": -1.604, "structure_is_from": "the Materials Project"}, {"formula": "Fe2O3", "space_group": "R-3c", "share_of_atoms": 0.185, "formation_energy_eV_per_atom": -1.703, "structure_is_from": "the Materials Project"}, {"formula": "S", "share_of_atoms": 0.028}], "energy_above_that_mixture_meV_per_atom": -64}, "measured": ["The measured enthalpy of formation is −1.61 eV per atom, at 298 K, from the enthalpy of solution, taken here to be of the form with space group Cmcm (assessed by DeKock, Bureau of Mines Information Circular 8910, 1982).", "The measured magnetic order is antiferromagnetic (Frazer and Brown, Physical Review, 1962).", "The measured heat capacity is 16.76 J/(K·mol of atoms), at 298 K, from the JANAF tables (assessed by DeKock, Bureau of Mines Information Circular 8910, 1982).", "A measured enthalpy of formation is usually for about 298 K, and from the elements in their standard states. It includes zero-point motion and the heat that the compound and its elements take up from 0 K, which a calculated formation energy leaves out.", "A real order can be non-collinear, or repeat over a longer distance than any of the few arrangements that are calculated.", "Measured: density 3.65 g/cm³ (α, CrVO4 type, powder, X-ray density).", "Measured: formation enthalpy -932 kJ/mol (powder, 298.15 K, enthalpy of solution).", "Measured: formation enthalpy -928.85 kJ/mol (298 K).", "Measured: formation enthalpy -928.85 kJ/mol, or -1.6045 eV/atom (298 K).", "Measured on FeSO4 (Pnma): volume 11.81 Å³/atom (293 K, diffraction)."], "notes_on_the_results": {"notes": ["Through its 6 O, Fe shares edges with 2 Fe, and corners with 6 S. Through its 4 O, S shares corners with 6 Fe.", "Another structure of this formula, a measured one (COD 2216658) in space group Pnma, lies 1 meV per atom above the crystal, which counts as a tie, and its volume is about 3% larger.", "The relaxed crystal is itself among the listed phases, one from the Materials Project, and the Materials Project or the COD lists a sample in its space group.", "Occupations of the d shells' natural orbitals, out of 1 for each spin, with U = 2.5 eV on Fe: Fe, majority 1.00 × 3, 0.99 × 2 and minority 0.99, 0.10, 0.06, 0.03 × 2.", "The electrons with a U may settle in several states, and this is the lowest that a search found in this cell."]}, "run_times": {"relaxation_and_ground_state": ["r²SCAN+U single point, 17 runs: from 9 s (12 atoms, 60 k-points, spin-polarised) to 32 s (12 atoms, 288 k-points, spin-polarised) on 4 vCPUs (AMD EPYC), summing to 3.9 min.", "r²SCAN+U single point, 5 runs (spin-polarised): from 9 s (24 atoms, 54 k-points, light settings) to 13 s (24 atoms, 144 k-points) on 16 vCPUs (AMD EPYC), summing to 55 s.", "r²SCAN+U search for the lowest filling of the orbitals, 2 runs (spin-polarised, light settings): 11 s (24 atoms, 12 k-points) and 28 s (12 atoms, 3×3×3 k-mesh) on 4 vCPUs (AMD EPYC).", "r²SCAN+U relaxation (12 atoms, 60 k-points, spin-polarised, 6 steps): 24 s on 4 vCPUs (AMD EPYC).", "r²SCAN+U single point with band energies, 2 runs (24 atoms, 144 k-points, spin-polarised): 15 s (bands at 15 k-points) and 23 s (bands at 72 k-points) on 16 vCPUs (AMD EPYC).", "Together these used 45 vCPU-minutes."]}}